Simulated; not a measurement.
{"formula": "La4ScMg3", "space_group": "P4/mmm", "property": "electric field gradients and quadrupole couplings", "method": {"name": "r²SCAN", "program": "dft", "known_error": "In our tests on 74 crystals, 83 quadrupole couplings of various elements lay typically 10% from the measured ones, and within 25% four times in five, though small ones can be far off."}, "notes": ["The gradients are for atoms at rest. Vzz is the tensor's principal value of largest size. A coupling is the size of eQVzz/h, for the isotope's tabulated quadrupole moment Q (Stone, IAEA, INDC(NDS)-0833, 2021). A site's number counts its element's sites in the structure's order."], "caution": "Some of these results are doubtful; see the notes after them.", "values": {"sites": {"La1": {"Vzz_1e21_V_per_m2": -2.75, "asymmetry": 0.0, "isotope": "139La", "quadrupole_coupling_size_MHz": 13.7, "highest_NQR_line_MHz": 2.93}, "La2": {"Vzz_1e21_V_per_m2": 0.19, "asymmetry": 0.0, "isotope": "139La", "quadrupole_coupling_size_MHz": 0.954, "highest_NQR_line_MHz": 0.204}, "Sc": {"Vzz_1e21_V_per_m2": 1.59, "asymmetry": 0.0, "Vzz_axis": "along c", "isotope": "45Sc", "quadrupole_coupling_size_MHz": 8.45, "highest_NQR_line_MHz": 1.81}, "Mg1": {"Vzz_1e21_V_per_m2": 0.05, "asymmetry": 0.0, "isotope": "25Mg", "quadrupole_coupling_size_MHz": 0.25, "highest_NQR_line_MHz": 0.075}, "Mg2": {"Vzz_1e21_V_per_m2": -0.28, "asymmetry": 0.0, "isotope": "25Mg", "quadrupole_coupling_size_MHz": 1.35, "highest_NQR_line_MHz": 0.405}}}, "structure": {"cell": {"a": 3.954, "c": 16.114}, "sites": [["La", "2g", 0, 0, 0.1272], ["La", "2g", 0, 0, 0.3746], ["Sc", "1c", 0.5, 0.5, 0], ["Mg", "1d", 0.5, 0.5, 0.5], ["Mg", "2h", 0.5, 0.5, 0.2491]], "relaxed_in": "r²SCAN", "starting_structure": "a calculated one from the Alexandria database"}, "ground_state": {"method": "r²SCAN", "program": "dft", "energy_above_hull_meV_per_atom": 33, "magnetic_order": "none"}, "notes_on_the_results": {"notes": ["At La1, La2, Mg1 and Mg2, a coarser mesh of k-points may change the gradient by up to a quarter, or by 0.04 × 10²¹ V/m² where it is small."]}, "run_times": {"this_property": ["r²SCAN single point with electric field gradients (8 atoms, 1,734 k-points): 14 s on 16 vCPUs (AMD EPYC).", "r²SCAN single point with electric field gradients (8 atoms, 768 k-points): 24 s on 4 vCPUs (AMD EPYC).", "Together these used 5.3 vCPU-minutes."]}}